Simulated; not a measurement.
{"material": "amorphous Ti₅₂Si₃₀La₁₈ oxide", "nominal_atomic_percent": {"La": 6.19, "O": 65.64, "Si": 10.31, "Ti": 17.87}, "how_its_cells_were_made": "The learned potential PET-MAD-S 1.6 cooled 6 melts of about 98 atoms (starting temperature 3700 to 4000 K) at 81 to 89 K/ps, with its pressure corrected to DFT's, to 45% of their starting temperature, and then to 300 K in a few ps. VASP, in r²SCAN+rVV10 without spin, then relaxed each glass's atoms and volume at 0 K. Springs kept the hot anions from pairing. So fast a quench leaves more disorder than a real glass has, and the composition may really crystallise or unmix.", "cell": "Number 5 of 6. One cell's values scatter about the glass's.", "atoms_in_the_cell": {"La": 6, "O": 65, "Si": 10, "Ti": 18}, "structure": {"method": "A learned potential's quench, last relaxed in r²SCAN+rVV10 by our DFT code.", "cubic_cell_side_angstrom": 10.866, "positions_angstrom": {"La": [[8.78, 3.78, 0.78], [3.16, 10.67, 2.03], [6.08, 4.13, 8.73], [2.64, 2.1, 9.35], [9.18, 10.42, 5.29], [2.13, 5.32, 6.59]], "O": [[5.44, 1.04, 2.1], [2.2, 1.64, 3.23], [10.48, 8.95, 4.05], [7.79, 0.04, 3.14], [0.16, 6.66, 5.76], [4.11, 6.07, 7.53], [6.59, 2.13, 4.26], [4.28, 2.3, 0.14], [6.45, 3.52, 6.36], [1.6, 3.1, 5.76], [3.93, 1.68, 5.26], [1.06, 6.74, 8.57], [10.5, 3.68, 7.48], [9.87, 0.14, 7.57], [6.75, 10.26, 0.45], [6.71, 0.94, 6.63], [0.68, 9.08, 6.55], [1.91, 4.26, 3.14], [8.51, 8.32, 1.9], [7.96, 1.45, 0.92], [2.41, 9.44, 8.75], [2.22, 10.26, 4.59], [5.46, 10.65, 4.33], [0.15, 7.46, 0.5], [1.89, 3.89, 0.46], [10.51, 6.51, 3.06], [0.75, 0.68, 9.38], [7.74, 5.59, 1.8], [8.61, 6.39, 4.8], [3.91, 4.63, 4.81], [8.79, 2.16, 5.73], [4.51, 4.92, 10.69], [6.43, 3.35, 0.46], [9.32, 10.56, 10.4], [4.49, 3.84, 2.34], [4.05, 10.65, 10.57], [10.27, 4.37, 4.69], [6.67, 6.55, 6.58], [9.0, 8.55, 7.2], [10.56, 4.73, 10.0], [2.04, 0.79, 7.1], [10.69, 8.85, 9.0], [6.29, 1.54, 9.23], [4.67, 8.37, 9.21], [4.09, 3.23, 7.52], [8.35, 3.87, 9.16], [10.29, 10.14, 1.76], [4.21, 8.65, 3.17], [7.29, 8.8, 5.22], [1.51, 1.27, 0.86], [4.65, 10.76, 8.05], [9.41, 6.03, 7.97], [2.55, 7.3, 4.8], [2.12, 4.31, 8.76], [0.14, 1.18, 5.1], [10.45, 2.88, 2.06], [1.6, 9.6, 0.3], [3.54, 6.19, 2.6], [5.66, 7.4, 0.99], [4.75, 8.53, 6.26], [1.72, 8.35, 2.66], [2.71, 6.86, 10.5], [7.18, 10.02, 8.45], [6.27, 7.1, 3.92], [6.08, 6.41, 9.25]], "Si": [[6.35, 0.76, 3.4], [6.21, 0.38, 8.09], [10.14, 5.97, 4.54], [4.87, 3.66, 0.79], [7.3, 7.16, 5.24], [9.7, 4.56, 8.6], [3.94, 9.82, 9.2], [7.22, 2.24, 5.77], [3.01, 7.55, 3.24], [3.44, 4.7, 3.24]], "Ti": [[0.35, 0.01, 0.23], [7.09, 7.13, 2.12], [9.03, 9.86, 8.63], [10.49, 8.15, 2.16], [10.6, 2.93, 5.77], [0.99, 10.49, 7.85], [8.38, 10.5, 1.24], [4.58, 3.17, 5.83], [1.29, 8.07, 10.04], [6.18, 1.16, 0.29], [1.26, 8.76, 4.84], [5.3, 7.31, 7.61], [2.05, 1.28, 5.06], [1.55, 5.21, 10.14], [4.74, 6.8, 10.46], [1.31, 2.88, 2.02], [5.4, 8.9, 4.67], [10.43, 7.48, 7.5]]}}, "density": {"method": "The volume that VASP's r²SCAN+rVV10 gave after the learned potential's quench.", "known_error": "It was 4% from the measured density (root mean square) in 45 oxide glasses and dense films.", "g_per_cm3": 3.9}, "thermal_conductivity": {"method": "Calculated by the harmonic theory of Allen and Feldman, in r²SCAN+rVV10 without spin, by our plane-wave PAW DFT code. That relaxed the cell's atoms again at its volume, to 0.003 eV/Å, and found its force constants by perturbation theory, at 500 eV and Γ. They were interpolated to 4×4×4 wavevectors, with the long-ranged forces of the Born charges. A mode's diffusivity sums its couplings to the others by the heat flux, and we gave that sum's delta function a Gaussian's standard deviation of 1.2 meV, which is four spacings of the lower half of the modes. The modes have Bose–Einstein statistics, and the structure is frozen at every temperature. Anharmonicity, the long free paths of sound waves, any electrons' heat and a film's interfaces are left out.", "known_error": "It usually reads low, and it failed its check on films. For about 55 bulk oxide glasses at room temperature, it gave a median 0.8 of the measured value, and 0.65 to 1.1 for eight in ten. About a quarter of those were measured as diffusivities, which we multiplied by our own heat capacities. For 19 oxide and nitride films the median was 0.8 too, but that range was 0.5 to 1.6, and it predicted the changes between one laboratory's films no better than assuming none. In–Zn and In–Ga–Zn oxides read 0.45 to 0.75, and no oxide of Hf or Zr could be checked. Other temperatures are nearly unchecked, and the cold values can be much lower still, as Si₃N₄'s was at 100 K.", "at_300_k_w_per_m_k": 0.873, "along_x_y_and_z_at_300_k_w_per_m_k": [0.844, 0.86, 0.914], "by_temperature_w_per_m_k": {"100 K": 0.419, "150 K": 0.592, "200 K": 0.717, "250 K": 0.807, "300 K": 0.873, "400 K": 0.959, "500 K": 1.01, "600 K": 1.04}}, "dielectric_response": {"method": "Perturbation theory in r²SCAN+rVV10 by our DFT code, on a shifted 2×2×2 mesh, with the ions' part from the harmonic modes at Γ. One soft mode can dominate that part in a cell.", "known_error": "These weren't themselves checked against measurements. In 356 oxide cells both constants were a median 2% above those of a method in VASP, whose static constant erred by about 25% against measured oxides. That one was 1.6 to 1.8 times too high for five of nine films with much La or Zr, and only 0.4 to 0.6 of the four highest measured constants, those of Nb₂O₅, SrTa₂O₆, LaLuO₃ and a bismuth borate.", "electronic_dielectric_constant": 3.96, "static_dielectric_constant": 18.8, "mean_born_charges_e": {"La": 4.34, "O": -2.24, "Si": 3.64, "Ti": 4.62}}, "run_times": ["r²SCAN+rVV10 relaxation, perturbation theory with a field and Allen–Feldman sums in our DFT code (99 atoms): 460 s on 16 vCPUs (AMD EPYC)."]}